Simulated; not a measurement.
{"formula": "Sn6P2TeSe3", "space_group": "C2/m", "property": "orbital make-up of the electronic states", "method": {"name": "r²SCAN+rVV10, with Löwdin's projections of the states", "program": "our DFT code", "known_error": "In our tests on 61 crystals, our DFT code and VASP agreed within 0.05 eV on a centre and 1 point on a share nine times in ten, but another choice of orbitals often changes a share by 10 to 60% of itself, and typically moves a centre by 0.1 eV, or by 0.3 for an early metal's d and 0.7 for a metal's p."}, "notes": ["Our DFT code projects the states on free atoms' orbitals, made orthogonal by Löwdin's method, and our own script averages over energy, so counts and shares are approximate.", "A shell's centre is the mean energy of the middle 80% of its filled states, over all its element's atoms, and its marks are the means around their 10% and 90% points. Its count includes its share of the bonds, so a formally empty shell has one too.", "Energies are from the Fermi level, and states are counted down to −17 eV. A shell may have gaps between its marks, so its centre is a mean and needn't be a level. Weight in a distant band can pull a mark far out, and the centre too.", "Densities of states are of both spins, and are converged to about 5%, except beside narrow peaks and in dips. Those at the Fermi level are averaged over about 0.1 eV, so beside a steep edge they take in its tail.", "The rest of the states lies in shells that aren't named, such as most elements' outer s, or in no orbital, as between the atoms.", "These states are calculated without spin–orbit coupling, which would split Se 4p, Sn 5p and Te 5p."], "values": {"filled_shells": {"Sn 5s": {"electrons_per_atom": 1.8, "centre_eV": -6.18, "lower_mark_eV": -10.0, "upper_mark_eV": -0.9}, "Sn 5p": {"electrons_per_atom": 1.9, "centre_eV": null, "lower_mark_eV": null, "upper_mark_eV": -1.0}, "P 3p": {"electrons_per_atom": 3.7, "centre_eV": -3.23, "lower_mark_eV": -7.4, "upper_mark_eV": -0.8}, "Te 5s": {"electrons_per_atom": 1.7, "centre_eV": -11.69, "lower_mark_eV": -12.6, "upper_mark_eV": -6.7}, "Te 5p": {"electrons_per_atom": 4.2, "centre_eV": -3.35, "lower_mark_eV": -7.1, "upper_mark_eV": -0.9}, "Se 4p": {"electrons_per_atom": 4.5, "centre_eV": -3.31, "lower_mark_eV": -6.7, "upper_mark_eV": -1.1}}, "states_at_the_fermi_level_per_eV_per_atom": 0.37, "mean_states_per_eV_per_atom_in_ranges_from_the_fermi_level": {"−1.5 to 0 eV": 0.4, "−0.3 to 0 eV": 0.48, "0 to 0.3 eV": 0.32, "0 to 1.5 eV": 0.2}, "shares_at_the_fermi_level_percent": {"Sn 5s": 25, "Sn 5p": 24, "Se 4p": 23, "P 3p": 16, "Te 5p": 7, "the rest": 5}, "states_at_the_fermi_level_per_eV_per_atom_of_its_element": {"Sn 5s": 0.19, "Sn 5p": 0.18, "P 3p": 0.36, "Te 5s": 0.021, "Te 5p": 0.31, "Se 4p": 0.34}}, "structure": {"cell": {"a": 18.217, "b": 4.131, "c": 8.362, "beta": 103.44}, "sites": [["Sn", "4i", 0.1752, 0, 0.1044], ["Sn", "4i", 0.1754, 0, 0.5717], ["Sn", "4i", 0.4903, 0, 0.7315], ["P", "4i", 0.3318, 0, 0.6642], ["Te", "2a", 0, 0, 0], ["Se", "2c", 0, 0, 0.5], ["Se", "4i", 0.335, 0, 0.167]], "relaxed_in": "r²SCAN+rVV10", "starting_structure": "a calculated one from the Alexandria database"}, "ground_state": {"method": "r²SCAN+rVV10", "program": "our DFT code", "energy_above_hull_meV_per_atom": 83, "magnetic_order": "none"}, "notes_on_the_results": {"notes": ["Part of Sn 5p lies far down, among the s bands, which pull its lower mark down to −12.1 eV, and can pull its centre too, which comes out at −4.34 eV, so neither is given as a value.", "Within 1.5 eV of the Fermi level the density of states, per eV and atom and averaged over about 0.1 eV, is highest (0.59) at the upper end of that range. Within 1.5 eV of the Fermi level it is lowest (0.014) at +0.85 eV."]}, "run_times": {"this_property": ["Our DFT code, r²SCAN+rVV10 single point with density of states (12 atoms, 405 k-points, 2,048-point k-mesh for the density of states): 79 s on 16 vCPUs (Intel Xeon)."]}}